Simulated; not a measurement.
{"formula": "AgNbTeO6", "space_group": "P-31c", "property": "dielectric response", "method": {"name": "r²SCAN perturbation theory, at 0 K", "program": "dft"}, "notes": ["In our tests on crystals that have gaps under 1.5 eV and no Pb or Bi, the electronic permittivity was up to 40% off.", "The indices and the reflectance, at normal incidence, hold well below the gap and above the vibrations, and the polarisability is by Clausius and Mossotti's relation. A single permittivity is a mean over directions, and the single index and the reflectance follow from the mean electronic permittivity. The principal indices are listed lowest first, and the birefringence is their spread.", "Tensors have x along a and y in the plane of a and b, and a Born tensor is that of the atom at its site's listed position, with a row for each direction of the field.", "The listed frequencies are harmonic, at Γ and transverse, with each degenerate set given once, and a negative one is imaginary. Stability away from Γ wasn't calculated.", "The values leave out spin–orbit coupling.", "The remaining notes are on the crystal's structure and ground state.", "r²SCAN puts Cu's and Ag's filled d levels too high, so such a compound's gap is typically 0.8 to 1.5 eV too narrow, and can close."], "caution": "Some of these results are doubtful; see the notes after them.", "values": {"static_permittivity": null, "electronic_permittivity": 4.75, "ionic_permittivity": null, "refractive_index": 2.18, "principal_refractive_indices": [1.935, 2.292, 2.292], "birefringence": 0.357, "reflectance_below_the_gap": 0.138, "electronic_polarisability_Å3_per_formula_unit": 16.3, "static_permittivity_tensor": null, "electronic_permittivity_tensor": [[5.25, 0, 0], [0, 5.25, 0], [0, 0, 3.74]], "born_charges_e": [{"site": "Ag", "mean": 1.45, "tensor": [[1.42, 0.04, 0], [-0.04, 1.42, 0], [0, 0, 1.52]]}, {"site": "Nb", "mean": 6.01, "tensor": [[7.13, 0, 0], [0, 7.13, 0], [0, 0, 3.79]]}, {"site": "Te", "mean": 5.07, "tensor": [[6.29, 0, 0], [0, 6.29, 0], [0, 0, 2.61]]}, {"site": "O", "mean": -2.09, "tensor": [[-3.32, -0.79, 0.51], [-0.65, -1.62, -0.11], [0.46, -0.19, -1.32]]}], "infrared_active_frequencies_cm-1": [-17, 68, 82, 92, 178, 234, 291, 323, 433, 509, 544, 551, 577, 656], "permittivity_that_each_adds": null, "other_optical_frequencies_cm-1": [31, 45, 78, 92, 196, 247, 275, 288, 294, 327, 438, 499, 547, 549, 635, 639, 651, 652, 709, 712], "highest_polar_longitudinal_frequency_cm-1": 698}, "structure": {"cell": {"a": 5.298, "c": 10.131}, "sites": [["Ag", "2b", 0, 0, 0], ["Nb", "2c", "1/3", "2/3", 0.25], ["Te", "2d", "2/3", "1/3", 0.25], ["O", "12i", 0.0096, 0.3876, 0.6441]], "relaxed_in": "r²SCAN", "starting_structure": "a calculated one from the Alexandria database"}, "ground_state": {"method": "r²SCAN", "program": "dft", "energy_above_hull_meV_per_atom": 37, "magnetic_order": "none"}, "notes_on_the_results": {"notes": ["The least direct gap is only 1.03 eV in r²SCAN, whose gaps are usually too narrow, so the electronic permittivity and the figures that grow with it may be too large. In our tests r²SCAN's ε∞ was 7% above measurement in GaAs, but 29% in Cu₂O, whose band edge has d states.", "The static permittivity is too unsure to count as a result. A polar vibration, at 17i cm⁻¹, is too near zero to tell whether the crystal would distort, since for such a vibration a real frequency under 20 cm⁻¹ can't be told from an imaginary one. From the electrons and the real vibrations alone, the static permittivity would be 17.3 in the plane of a and b and 5.49 along c, with a mean of 13.4. That leaves out a polar vibration that came out imaginary or at zero, so a real crystal's value may be far higher for a field along that vibration's dipole.", "The lowest optical vibration's kinetic energy is 42% Te, 37% Nb and 12% Ag, and the highest one's 100% O.", "The structure's symmetry forbids piezoelectricity."], "on_the_method": {"known_error": "In our tests against measurements, in r²SCAN, electronic permittivities under 5, in transition metals' compounds, were typically 10% off (4 crystals)."}}, "run_times": {"this_property": ["r²SCAN DFPT Γ-point phonons, permittivity and Born charges with their ground state (18 atoms, 108 k-points, further k-points of its own for the field's response): 86 s on 16 vCPUs (AMD EPYC).", "r²SCAN DFPT Γ-point phonons with their ground state (18 atoms, 500 k-points): 2.7 min on 16 vCPUs (AMD EPYC).", "Together these used 66 vCPU-minutes."]}}